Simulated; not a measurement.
{"formula": "Zr5O2N5", "space_group": "Cm", "property": "band gap", "method": {"name": "HSE06, without phonons or spin–orbit coupling", "program": "dft", "known_error": "In our tests HSE06 closed several narrow gaps, of up to 0.3 eV, and an optical one of 0.75 eV. A zero can also be false where the real crystal has a lower symmetry."}, "notes": ["The calculation keeps the crystal's symmetry, so it could miss a gap that needs orbitals or charges to order, or atoms to pair."], "caution": "The crystal's structure or ground state is in some doubt; see the notes after the results.", "structure": {"cell": {"a": 10.487, "b": 3.098, "c": 18.397, "beta": 105.9}, "sites": [["Zr", "2a", 0, 0, 0], ["Zr", "2a", 0.0016, 0, 0.5051], ["Zr", "2a", 0.1839, 0, 0.3896], ["Zr", "2a", 0.1929, 0, 0.8907], ["Zr", "2a", 0.2908, 0, 0.1031], ["Zr", "2a", 0.3009, 0, 0.601], ["Zr", "2a", 0.4065, 0, 0.3099], ["Zr", "2a", 0.4172, 0, 0.8124], ["Zr", "2a", 0.5989, 0, 0.6952], ["Zr", "2a", 0.6076, 0, 0.2023], ["O", "2a", 0.2577, 0, 0.7082], ["O", "2a", 0.3457, 0, 0.4954], ["O", "2a", 0.3485, 0, 0.9968], ["O", "2a", 0.9543, 0, 0.1258], ["N", "2a", 0.0359, 0, 0.2778], ["N", "2a", 0.0423, 0, 0.7785], ["N", "2a", 0.2522, 0, 0.2068], ["N", "2a", 0.5679, 0, 0.9239], ["N", "2a", 0.564, 0, 0.4263], ["N", "2a", 0.6401, 0, 0.0723], ["N", "2a", 0.6436, 0, 0.5753], ["N", "2a", 0.7985, 0, 0.3521], ["N", "2a", 0.8111, 0, 0.8558], ["N", "2a", 0.9571, 0, 0.6283]], "relaxed_in": "r²SCAN", "starting_structure": "a calculated one from the Materials Project"}, "values": {"band_gap_eV": 0.0}, "ground_state": {"method": "r²SCAN", "program": "dft", "energy_above_hull_meV_per_atom": 64, "band_gap_eV": 0.0, "magnetic_order": "none"}, "notes_on_the_results": {"notes": ["The remaining notes are on the crystal's structure and ground state.", "Another structure of this formula, one from the Materials Project in space group C2/m, lies 7 meV per atom below the crystal."]}, "run_times": {"this_property": ["HSE06 single point with band energies (24 atoms, 100 k-points, bands at 8 k-points): 70 s on 32 vCPUs (AMD EPYC)."]}}